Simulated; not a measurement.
{"property": "adsorption energy", "adsorbate": "CF4", "adsorbate_name": "carbon tetrafluoride", "adsorbate_formula": "CF4", "surface": "a free monolayer of WSe₂", "series": ["Adsorption of the fluoromethanes on a free monolayer of WSe₂, changing the number of F", "Adsorption of the fluorocarbons on a free monolayer of WSe₂, changing the carbon frame", "Adsorption of compounds of C on a free monolayer of WSe₂, changing the ligands", "Adsorption of CF4 on layered materials, changing the material"], "definition": "The energy of the slab with one adsorbate, less those of the relaxed clean slab and the free adsorbate, so that a negative one means binding. It has no zero-point, thermal or spin–orbit term.", "method": "Plane-wave PAW DFT, with a dipole correction and Gaussian smearing of 0.01 eV, extrapolated to none. r²SCAN+rVV10 relaxed the slabs at a cutoff of 570 eV with a shifted 2×2 mesh. rev-vdW-DF2, RPBE-D3, HSE06-D3 and ωB97M-V are self-consistent single points on those structures, at 510 eV (570 for ωB97M-V). D3 is the dftd3 library's, with zero damping for RPBE and Becke–Johnson damping for HSE06. The free adsorbate is in a box, at Γ. The DFT code's cutoffs are the middle of a smooth edge, and its single points have its search for lower electronic states. The slab's runs have no spin, and that with the adsorbate was tested for a magnetic state.", "slab": "The sheet has the bulk crystal's lattice, and one atom is held so that it can't drift. Its cell has 32 Se and 16 W, and one adsorbate on one side, which is 0.66 per nm².", "search": "The learned potential PET-MAD with D3 and another learned potential proposed poses from 208 starts and 48 further moves. DFT took a few steps in 10 trials, and went on to relax 4. The search was for the whole molecule, and didn't look for its reactions, whose products may lie much lower. Starts were put in contact, so a barrier may lie between the gas and a structure here.", "known_errors": "Against 9 measured energies of hydrocarbons, N₂ and CO on graphite or graphene, r²SCAN+rVV10 passed our check. It missed them by 0.01 eV on average (3% of their mean), and changes between like cases by 0.02 eV (7%). The other methods' errors in the energies were 6% in rev-vdW-DF2 and 6% in RPBE-D3. None of those adsorbates had F, so this case counts as unchecked. In 76 adsorptions of molecules on silicon and, less often, its oxide and nitride, mostly weak ones, the mean differences from our values corrected to CCSD(T) were 8% (0.05 eV) for r²SCAN+rVV10, 10% for rev-vdW-DF2, 12% for ωB97M-V, 15% for RPBE-D3 and 17% for HSE06-D3. In 70 random cases, two searches that were at least as thorough as this one differed by over 0.05 eV in five (by up to 1.2 eV, or about 50%), and in a sixth only one of them found a minimum with the molecule whole. So a lower structure is missed in a few per cent or more. In 25 cases, 1.3 to 2 times the area moved the energy by 0.02 eV on average (1%), and 0.19 at most. In 27 cases on nine crystalline faces, a slab half as thick again moved it by 0.01 eV on average (1%) and 0.08 at most, but on rutile TiO₂(110) the thickness moved it by up to 0.3 eV (12%).", "adsorption_energy_eV": {"r²SCAN+rVV10": -0.18, "rev-vdW-DF2": -0.14, "RPBE-D3": -0.13, "HSE06-D3": -0.18, "ωB97M-V": -0.19}, "agreement": "The 5 functionals agree on the sign. They span 0.06 eV, or 33% of r²SCAN+rVV10's value.", "in_r²SCAN+rVV10": {"geometry": {"about": "A bond here is a distance within 0.4 Å of the sum of two covalent radii, or 0.3 Å with H.", "binding": "No atom of it is within bonding distance of the surface, and it has no ordinary hydrogen bond.", "pair_that_comes_nearest_to_a_bond_ang": {"adsorbate F to surface Se": 3.5}, "height_of_its_lowest_F_over_the_outermost_Se_ang": 3.02, "its_most_changed_bonds_free_and_adsorbed_ang": {"C–F": [[1.324, 1.323], [1.324, 1.323], [1.324, 1.325], [1.324, 1.325]]}, "largest_move_in_the_slab_but_for_H_ang": {"Se": 0.0}, "shortest_distance_to_its_periodic_images_ang": 11.37}, "parts_of_the_energy_eV": {"straining_the_slab": 0.0, "straining_the_adsorbate": 0.0, "joining_the_two_in_those_shapes": -0.18}, "rVV10's_term_within_the_whole_eV": -0.14, "bader_charges_e": {"net_on_the_adsorbate's_atoms": -0.03}, "dipole_of_the_free_adsorbate_debye": 0.0, "shift_of_the_vacuum_level_on_adsorption_eV": -0.02, "vibrations": {"about": "Harmonic and unscaled. The slab is fixed. Modes against the surface are rough, and those under 100 cm⁻¹ aren't listed.", "free_per_cm": [1242, 1238, 1238, 901, 623, 623, 623, 429, 429], "adsorbed_per_cm": [1238, 1231, 1224, 899, 622, 622, 621, 429, 429], "change_of_zero_point_energy_on_adsorption_eV": 0.01}, "structure": {"about": "In Å, from the slab's nearest atom, with z along the outward normal.", "cell_ang": [[13.2, 0.0, 0.0], [-6.6, 11.431, 0.0], [0.0, 0.0, 20.0]], "adsorbate": ["C -2.82 0.79 3.62", "F -3.52 1.75 3.02", "F -3.48 -0.35 3.56", "F -1.65 0.66 3.02", "F -2.63 1.12 4.89"], "nearest_atoms_of_the_slab": ["Se 0.00 0.00 0.00", "Se -3.30 0.00 0.00", "Se -4.95 2.86 0.00", "Se -1.65 2.86 0.00", "Se -4.95 -2.86 0.00", "Se -1.65 -2.86 0.00", "Se -6.60 0.00 0.00", "W -1.65 0.95 -1.66", "W -4.95 0.95 -1.66", "Se 1.65 2.86 0.00"]}}, "orbital_levels_from_the_vacuum_eV": {"about": "A thin slab's edges differ from a thick crystal's, and may be those of either face. An empty level within 1.2 eV of the vacuum is left out.", "r²SCAN+rVV10": {"clean_slab_over_the_whole_zone": {"highest_filled": -5.35, "lowest_empty": -3.65}, "free_adsorbate": {"highest_filled": -10.92}, "clean_slab_on_the_mesh": {"highest_filled": -5.4, "lowest_empty": -3.58}, "with_the_adsorbate_on_the_mesh": {"highest_filled": -5.38, "lowest_empty": -3.55, "shares_of_those_on_the_adsorbate": [0.0, 0.0]}}, "HSE06": {"clean_slab_over_the_whole_zone": {"highest_filled": -5.48, "lowest_empty": -3.44}, "free_adsorbate": {"highest_filled": -12.25}, "clean_slab_on_the_mesh": {"highest_filled": -5.54, "lowest_empty": -3.36}, "with_the_adsorbate_on_the_mesh": {"highest_filled": -5.52, "lowest_empty": -3.34, "shares_of_those_on_the_adsorbate": [0.0, 0.0]}}}, "runs_below": "They are those on the slab with its adsorbate, and any that ran out of memory. The references' had like inputs, and are left out with their warnings. The first steps were stopped after six on purpose, which the DFT code can call a failure.", "run_times": ["relaxations with a learned potential, and not DFT (53 atoms): 12 s on one shared H100.", "search for poses with the learned potential PET-MAD-S 1.6.0 and D3 (53 atoms): 521 s on 16 vCPUs (AMD EPYC).", "r²SCAN+rVV10 first steps from several poses in the DFT code, 3 runs (53 atoms): 353 to 2,139 s each on 8 vCPUs (AMD EPYC, Intel Xeon).", "r²SCAN+rVV10 relaxation, 4 runs (53 atoms): 61 to 97 s each on 8 vCPUs (AMD EPYC, Intel Xeon).", "r²SCAN+rVV10 forces at displaced structures, for vibrations, in the DFT code (53 atoms): 3,722 s on 8 vCPUs (Intel Xeon).", "r²SCAN+rVV10 single point, 2 runs (53 atoms): 832 to 1,442 s each on 8 vCPUs (Intel Xeon).", "rev-vdW-DF2 and RPBE single points (53 atoms): 183 s on 8 vCPUs (Intel Xeon).", "run in the DFT code that needed more memory, 2 runs: 849 to 5,906 s each on 8 vCPUs (AMD EPYC, Intel Xeon).", "HSE06 single point (53 atoms): 618 s on 16 vCPUs (AMD EPYC).", "ωB97M-V single point (53 atoms): 2,962 s on 16 vCPUs (Intel Xeon)."]}